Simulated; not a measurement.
{"formula": "Gd3ReO7", "space_group": "Cmcm", "property": "lattice thermal conductivity", "of": {"temperature_K": 300}, "method": {"name": "harmonic phonons by finite displacements in r²SCAN", "program": "Our DFT code for the forces and phonopy 4.13 for the interpolation, with our own scripts for the force constants and sums", "known_error": "In our tests of r²SCAN, 11 of 136 crystals with a measured structure had an imaginary mode, and in 7 crystals whose lowest mode was at 20i to 73i cm⁻¹, VASP's lay within 9 cm⁻¹ of it."}, "notes": ["Its magnetic state has less symmetry than its space group, as has any distortion that comes with it, which can split modes, and where it makes two kinds of one named point, the softer is listed.", "Wavevectors q are in the reciprocal axes of the conventional cell.", "The values leave out spin–orbit coupling.", "The remaining notes are on the crystal's structure and ground state.", "The magnetic orders were compared without spin–orbit coupling, which is strong on Re, and can change which is lowest.", "r²SCAN can choose the wrong magnetic order, or give one to a crystal that really has none."], "caution": "Some of these results are doubtful; see the notes after them.", "structure": {"cell": {"a": 10.603, "b": 7.307, "c": 7.51}, "sites": [["Gd", "4a", 0, 0, 0], ["Gd", "8g", 0.2237, 0.2976, 0.25], ["Re", "4b", 0, 0.5, 0], ["O", "4c", 0, 0.4163, 0.25], ["O", "8g", 0.1318, 0.0223, 0.25], ["O", "16h", 0.1276, 0.3118, 0.5376]], "relaxed_in": "r²SCAN", "starting_structure": "a measured one from the Crystallography Open Database"}, "values": {"conductivity_W_per_m_K": null}, "ground_state": {"method": "r²SCAN", "program": "our DFT code", "energy_above_hull_meV_per_atom": 30, "magnetic_order": "antiferromagnetic", "kind_of_order_is_decided_in_this_method": false}, "notes_on_the_results": {"notes": ["No conductivity was calculated, since the Boltzmann equation needs every phonon to be real.", "There are imaginary modes at 6 of the 6 wavevectors that were calculated. The lowest calculated mode is 81i cm⁻¹ at the zone-boundary point q = (1, 0, 0). It has 81% of its kinetic energy on Gd and 18% on O, and moves the atoms mostly along b. Gd moves furthest. So the crystal would distort at 0 K, unless zero-point motion prevents it. Heat can make such a structure stable, which harmonic phonons can't show.", "The remaining notes are on the crystal's structure and ground state.", "The magnetic order is undecided, since the lowest states are too close to rank with confidence.", "The gap depends on the order: in r²SCAN and on the same k-points, another state, with a net moment of 7.0 μB per formula unit, has a gap that is 0.06 eV narrower.", "Without a U, the gap in r²SCAN of a compound with moments on an open d shell can be several times too narrow."]}, "run_times": {"this_property": ["Our DFT code, r²SCAN single point, 155 runs (spin-polarised): from 72 s (22 atoms, 256 k-points) to 7.9 min (44 atoms, 128 k-points) on 16 vCPUs, summing to 11 h.", "Our DFT code, PBEsol+U single point, 4 runs (22 atoms, spin-polarised): from 21 s (3×3×3 k-mesh, light settings) to 39 s (45 k-points) on 4 vCPUs (AMD EPYC), summing to 2.0 min.", "Our DFT code, PBEsol+U single point, 2 runs (22 atoms, spin-polarised): 48 s (144 k-points) and 49 s (192 k-points) on 16 vCPUs (AMD EPYC).", "Our DFT code, PBEsol+U search for the lowest filling of the orbitals, 2 runs (22 atoms, 8 k-points, spin-polarised, light settings): 24 s to 3.6 min each on 4 vCPUs (AMD EPYC).", "Our DFT code, PBEsol+U relaxation (22 atoms, 60 k-points, spin-polarised, 6 steps): 41 s on 16 vCPUs (AMD EPYC).", "Our DFT code, PBEsol+U single point with band energies, 2 runs (22 atoms, 144 k-points, spin-polarised): 33 s (bands at 21 k-points) and 96 s (bands at 133 k-points) on 16 vCPUs (AMD EPYC).", "Our DFT code, PBEsol+U DFPT permittivity and Born charges with their ground state (22 atoms, 144 k-points, further k-points of its own for the field's response, spin-polarised): 4.1 min on 16 vCPUs (AMD EPYC).", "phonopy, phonon spectrum and thermal properties from given force constants (22 atoms): 4 s on 4 vCPUs (AMD EPYC).", "phonopy, phonon density of states from given force constants (22 atoms): 2 s on 4 vCPUs (AMD EPYC).", "Together these used 182 vCPU-hours."]}}